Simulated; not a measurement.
{"formula": "YCrO3", "space_group": "C2/c", "property": "phonon spectrum", "method": {"name": "harmonic phonons by finite displacements in r²SCAN+U", "program": "Our DFT code for the forces and phonopy 4.13 for the interpolation, with our own scripts for the force constants and sums", "known_error": "In our tests of r²SCAN, 11 of 136 crystals with a measured structure had an imaginary mode, and in 7 crystals whose lowest mode was at 20i to 73i cm⁻¹, VASP's lay within 9 cm⁻¹ of it."}, "notes": ["The force constants are from frozen waves at 6 distinct wavevectors, on a superlattice that is at least 10 Å across.", "The LO–TO splitting is from Born charges and ε∞ found by perturbation theory in our DFT code with PBEsol+U, on the crystal as relaxed in PBEsol+U, with a U of 2.8 eV on Cr, so the longitudinal modes and the highest frequency are less sure than the rest.", "The optical frequencies at Γ are without the shift of the longitudinal modes.", "The zone's boundary is listed only where a wave doubles the cell.", "The forces are those of its calculated ferrimagnetic order at 0 K.", "The dispersion's lines are in the reciprocal axes of the conventional cell, and run from Γ up to the wave that doubles the primitive cell. A point with * is interpolated, which is least sure for the lowest branches, and can make a real mode imaginary. At ζ = 0 the longitudinal modes have their shift for that direction.", "A negative frequency is an imaginary one.", "Wavevectors q are in the reciprocal axes of the conventional cell.", "The remaining notes are on the crystal's structure and ground state.", "In our tests on oxides, the gap in r²SCAN with a U missed measured ones by 0.5 eV on average, and was about as often too wide as too narrow.", "r²SCAN+U can choose the wrong magnetic order, or give one to a crystal that really has none."], "caution": "Some of these results are doubtful; see the notes after them.", "values": {"has_imaginary_modes": true, "most_imaginary_frequency_cm-1": -98, "most_imaginary_at": "q = (1, 0, 0)", "highest_frequency_cm-1": 757, "optical_frequencies_at_gamma_cm-1": [67, 117, 134, 144, 146, 156, 157, 160, 179, 179, 190, 207, 214, 224, 235, 252, 267, 274, 280, 287, 289, 291, 305, 345, 346, 350, 357, 367, 373, 388, 394, 403, 405, 407, 411, 425, 433, 439, 448, 458, 468, 482, 503, 520, 533, 552, 554, 560, 564, 594, 594, 610, 613, 641, 741, 746, 746], "highest_longitudinal_frequency_at_gamma_cm-1": 754, "frequencies_at_zone_boundary_cm-1": {"q = (1, 0, 0)": [-98, 56, 83, 116, 134, 143, 147, 147, 150, 160, 170, 178, 195, 200, 204, 215, 221, 233, 243, 257, 274, 276, 278, 281, 292, 295, 308, 335, 347, 368, 373, 386, 386, 391, 401, 402, 411, 418, 424, 437, 444, 449, 468, 501, 507, 528, 539, 552, 555, 565, 566, 589, 591, 603, 618, 634, 646, 744, 746, 754], "q = (1, 0, 1/2)": [-51, -51, 110, 110, 123, 123, 140, 140, 149, 149, 177, 177, 189, 189, 221, 221, 238, 238, 248, 248, 269, 269, 273, 273, 296, 296, 345, 345, 352, 352, 368, 368, 379, 379, 415, 415, 421, 421, 431, 431, 437, 437, 486, 486, 516, 516, 543, 543, 561, 561, 578, 578, 598, 598, 618, 618, 700, 700, 754, 754], "q = (0, 0, 1/2)": [58, 58, 77, 77, 130, 130, 151, 151, 154, 154, 167, 167, 189, 189, 211, 211, 226, 226, 243, 243, 245, 245, 296, 296, 332, 332, 352, 352, 358, 358, 374, 374, 381, 381, 394, 394, 418, 418, 429, 429, 444, 444, 475, 475, 518, 518, 537, 537, 553, 553, 572, 572, 599, 599, 613, 613, 739, 739, 747, 747], "q = (1/2, 1/2, 1/2)": [85, 87, 109, 116, 117, 119, 132, 138, 150, 169, 173, 198, 208, 212, 231, 232, 236, 257, 263, 265, 287, 288, 296, 314, 318, 324, 332, 340, 347, 353, 357, 361, 370, 385, 385, 396, 410, 418, 425, 440, 446, 467, 478, 482, 512, 514, 516, 530, 545, 545, 561, 570, 590, 609, 619, 637, 706, 719, 738, 744], "q = (1/2, 1/2, 0)": [94, 103, 106, 112, 117, 131, 134, 140, 156, 170, 174, 178, 209, 214, 224, 231, 231, 243, 270, 274, 282, 292, 305, 315, 316, 321, 330, 333, 345, 350, 362, 368, 378, 382, 391, 398, 402, 418, 431, 432, 454, 455, 471, 472, 521, 522, 526, 531, 545, 547, 553, 571, 593, 604, 622, 632, 711, 719, 732, 747]}, "dispersion_cm-1": {"(ζ, 0, 0)": {"ζ = 0": [0, 0, 0, 67, 117, 134, 144, 147, 156, 157, 160, 179, 179, 191, 207, 217, 224, 242, 263, 267, 274, 280, 287, 289, 291, 305, 345, 346, 351, 361, 367, 378, 388, 394, 403, 405, 407, 411, 433, 434, 448, 458, 467, 468, 503, 506, 533, 552, 554, 560, 564, 572, 594, 604, 610, 613, 725, 741, 746, 746], "ζ = 1/2*": [-51, 49, 77, 110, 124, 129, 144, 146, 151, 154, 169, 180, 181, 189, 208, 225, 230, 241, 241, 244, 249, 271, 274, 291, 296, 328, 344, 351, 353, 365, 366, 374, 378, 384, 392, 409, 419, 423, 426, 437, 440, 442, 475, 485, 515, 517, 537, 543, 554, 560, 572, 576, 595, 599, 616, 618, 700, 731, 749, 755], "ζ = 1": [-98, 56, 83, 116, 134, 143, 147, 147, 150, 160, 170, 178, 195, 200, 204, 215, 221, 233, 243, 257, 274, 276, 278, 281, 292, 295, 308, 335, 347, 368, 373, 386, 386, 391, 401, 402, 411, 418, 424, 437, 444, 449, 468, 501, 507, 528, 539, 552, 555, 565, 566, 589, 591, 603, 618, 634, 646, 744, 746, 754]}, "(0, ζ, 0)": {"ζ = 0": [0, 0, 0, 67, 117, 136, 146, 151, 157, 160, 179, 179, 190, 207, 212, 214, 224, 235, 252, 267, 274, 282, 287, 289, 291, 305, 345, 346, 350, 357, 373, 380, 394, 402, 403, 407, 411, 423, 425, 433, 439, 458, 468, 468, 482, 503, 520, 533, 554, 554, 560, 566, 594, 610, 613, 641, 715, 741, 746, 754], "ζ = 1/2*": [86, 91, 120, 122, 123, 127, 141, 143, 150, 164, 172, 185, 198, 213, 214, 217, 242, 263, 274, 274, 280, 283, 296, 314, 325, 326, 330, 336, 342, 353, 358, 369, 375, 388, 389, 402, 403, 422, 422, 429, 449, 458, 469, 486, 509, 519, 525, 540, 541, 543, 553, 569, 594, 603, 615, 638, 703, 723, 732, 752], "ζ = 1": [-98, 56, 83, 116, 134, 143, 147, 147, 150, 160, 170, 178, 195, 200, 204, 215, 221, 233, 243, 257, 274, 276, 278, 281, 292, 295, 308, 335, 347, 368, 373, 386, 386, 391, 401, 402, 411, 418, 424, 437, 444, 449, 468, 501, 507, 528, 539, 552, 555, 565, 566, 589, 591, 603, 618, 634, 646, 744, 746, 754]}, "(0, 0, ζ)": {"ζ = 0": [0, 0, 0, 67, 117, 134, 144, 146, 156, 157, 160, 179, 179, 192, 207, 221, 224, 244, 261, 267, 274, 280, 287, 289, 291, 305, 345, 346, 351, 367, 367, 374, 388, 394, 403, 405, 411, 414, 425, 433, 448, 458, 465, 468, 503, 508, 533, 552, 554, 560, 564, 571, 594, 605, 610, 613, 723, 741, 746, 746], "ζ = 1/4*": [37, 40, 63, 75, 104, 141, 147, 148, 154, 156, 171, 175, 177, 191, 203, 223, 225, 240, 243, 253, 257, 260, 292, 292, 309, 334, 345, 349, 351, 364, 368, 375, 386, 390, 397, 398, 411, 422, 424, 432, 445, 450, 471, 473, 505, 519, 529, 549, 554, 554, 569, 571, 595, 602, 612, 613, 729, 742, 746, 746], "ζ = 1/2": [58, 58, 77, 77, 130, 130, 151, 151, 154, 154, 167, 167, 189, 189, 211, 211, 226, 226, 243, 243, 245, 245, 296, 296, 332, 332, 352, 352, 358, 358, 374, 374, 381, 381, 394, 394, 418, 418, 429, 429, 444, 444, 475, 475, 518, 518, 537, 537, 553, 553, 572, 572, 599, 599, 613, 613, 739, 739, 747, 747]}}, "density_of_states": {"bin_width_cm-1": 40, "percent_of_modes": [0, 2, 5, 8, 6, 7, 8, 7, 7, 9, 8, 6, 4, 8, 5, 5, 0, 2, 5], "percent_imaginary": 0.4}, "mean_frequency_cm-1": null, "zero_point_energy_meV_per_atom": null, "vibrational_entropy_J_per_K_mol_atoms": null, "isochoric_heat_capacity_J_per_K_mol_atoms": null}, "structure": {"cell": {"a": 9.385, "b": 5.37, "c": 9.312, "beta": 109.89}, "sites": [["Y", "8f", 0.1368, 0.2159, 0.6352], ["Cr", "4c", 0.25, 0.25, 0], ["Cr", "4e", 0, 0.2643, 0.25], ["O", "8f", 0.071, 0.2368, 0.0706], ["O", "8f", 0.1511, 0.479, 0.8342], ["O", "8f", 0.1618, 0.0219, 0.3543]], "relaxed_in": "r²SCAN+U (U = 1 eV on Cr)", "starting_structure": "a calculated one from the Alexandria database"}, "ground_state": {"method": "r²SCAN+U", "program": "our DFT code", "energy_above_hull_meV_per_atom": 53, "magnetic_order": "ferrimagnetic"}, "notes_on_the_results": {"notes": ["There are imaginary modes at 2 of the 6 wavevectors that were calculated. The lowest calculated mode is 98i cm⁻¹ at the zone-boundary point q = (1, 0, 0). It has 52% of its kinetic energy on Y and 47% on O. O moves furthest. So the crystal would distort at 0 K, unless zero-point motion prevents it. Heat can make such a structure stable, which harmonic phonons can't show.", "The sums over the modes don't count as values, since they need every mode to be real. With every imaginary mode, which is 0.4% of all, taken as a real one of the same size, the sums over the zone give a mean frequency of 368 cm⁻¹, a zero-point energy of 68.4 meV per atom, and at 298 K an entropy of 17.9 and a heat capacity of 18.9 J/(K·mol of atoms).", "The remaining notes are on the crystal's structure and ground state.", "The crystal lies 53 meV per atom above another structure of this formula, one from the Materials Project in space group Pnma.", "Its opposed Cr moments are equal, as in an antiferromagnet, and it counts as ferrimagnetic only because no symmetry relates their sites."]}, "run_times": {"this_property": ["Our DFT code, r²SCAN+U single point, 148 runs (spin-polarised): from 18 s (20 atoms, 120 k-points) to 4.8 min (40 atoms, 60 k-points) on 16 vCPUs, summing to 3.9 h.", "Our DFT code, PBEsol+U single point (20 atoms, 50 k-points, spin-polarised): 25 s on 4 vCPUs (Intel Xeon).", "Our DFT code, PBEsol+U single point (20 atoms, 192 k-points, spin-polarised): 10 s on 16 vCPUs (AMD EPYC).", "Our DFT code, PBEsol+U relaxation (20 atoms, 50 k-points, spin-polarised, 6 steps): 11 s on 16 vCPUs (AMD EPYC).", "Our DFT code, PBEsol+U single point with band energies, 2 runs (20 atoms, 192 k-points, spin-polarised): 24 s (bands at 10 k-points) and 38 s (bands at 98 k-points) on 16 vCPUs (Intel Xeon).", "Our DFT code, PBEsol+U DFPT permittivity and Born charges with their ground state (20 atoms, 64 k-points, further k-points of its own for the field's response, spin-polarised): 47 s on 16 vCPUs (AMD EPYC).", "phonopy, phonon spectrum and thermal properties from given force constants (20 atoms): 13 s on 4 vCPUs (AMD EPYC).", "phonopy, phonon density of states from given force constants (20 atoms): 6 s on 4 vCPUs (AMD EPYC).", "phonopy, phonon dispersion from given force constants (20 atoms): 2 s on 4 vCPUs (AMD EPYC).", "Together these used 62 vCPU-hours."]}}